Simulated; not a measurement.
{"formula": "Zr3CuAu2Al3", "space_group": "P-62m", "property": "Bader charges", "method": {"name": "r²SCAN, with Bader's analysis of the density", "program": "our DFT code", "known_error": "In our tests on over 100 crystals, our DFT code's and VASP's mean charges of an element differed by 0.01 e in the median, and by about 0.3 e at most, in perchlorates, where our DFT code's match a calculation with all the electrons."}, "notes": ["A Bader charge is not an oxidation state: in a salt it's usually smaller, and in an alloy it also counts how the atoms share the space.", "Our own script averages the atoms' charges, and gives any maximum of the density on a bond between two like atoms of a non-metal or metalloid to those atoms.", "Electrons between the atoms, as in an electride, count as an atom's unless the density has a maximum there.", "The values leave out spin–orbit coupling."], "structure": {"cell": {"a": 6.802, "c": 4.024}, "sites": [["Zr", "3f", 0.4053, 0, 0], ["Cu", "1a", 0, 0, 0], ["Au", "2d", "1/3", "2/3", 0.5], ["Al", "3g", 0.7605, 0, 0.5]], "relaxed_in": "r²SCAN", "starting_structure": "a calculated one from the Alexandria database"}, "values": {"mean_charges_e": {"Zr": 1.63, "Cu": -2.42, "Au": -2.83, "Al": 1.07}, "mean_basin_volumes_Å3": {"Zr": 14.7, "Cu": 23.8, "Au": 29.9, "Al": 11.2}}, "ground_state": {"method": "r²SCAN", "program": "our DFT code", "energy_above_hull_meV_per_atom": 3, "magnetic_order": "none"}, "run_times": {"this_property": ["Our DFT code, r²SCAN single point with Bader charges (9 atoms, 768 k-points): 39 s on 4 vCPUs (AMD EPYC)."]}}